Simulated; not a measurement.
{"fragment": "N", "formula": "N", "face": "Rh(211)", "about": "Part of a network of reactions for the thermal atomic layer deposition of Rh on itself. The slab was cut from the crystal at rev-vdW-DF2's lattice (a = 3.811 Å), and is 8.4 Å thick, with its lowest 50% of atoms held. It has (111) terraces three atoms wide, between (100) steps. In rev-vdW-DF2's tests of this slab with Cl, CO and an adatom, a finer k-mesh than the energies' moved an energy of adsorption by up to 0.02 eV (1.3%), a wider cell (where the site was the same) by 0.006 eV (0.4%), and more held layers by 0.03 eV (1.7%), where the percentages are of those energies' mean size. The clean slab has no moment in rev-vdW-DF2, but r²SCAN+rVV10 has a magnetic state that is 2 meV an atom lower, which isn't used.", "method": "Plane-wave PAW DFT. rev-vdW-DF2 made the structures and vibrations, from starts that learned potentials proposed, and r²SCAN+rVV10, optB88-vdW and RPBE are single points on those structures. optB88-vdW is close kin to rev-vdW-DF2, so their agreement shows little, and RPBE has no dispersion, so it binds large fragments too weakly. A star marks what is adsorbed. Each fragment is alone in its cell on a clean face, where a film that grows is crowded and rough. Energies are electronic, with no zero-point energy unless they say so. The slab is Rh72, with its lowest 36 atoms held, in a cell of 1.07 nm² by 22.5 Å, with a dipole correction. Its k-mesh is 2×2 shifted for structures and 3×3 for energies, which are extrapolated from a Gaussian smearing of 0.2 eV. Each energy had a search for lower electronic states. rev-vdW-DF2's also tested for a magnet, and the other methods have spin only where it found one. Free molecules and solids were relaxed in rev-vdW-DF2 too, in cells and meshes of their own, and each method has one cutoff for them and the slab. Atoms count as bonded within 1.22 times the sum of their covalent radii plus 0.1 Å, and hollows of different stacking aren't told apart. Wavenumbers are with the slab held still, so by the reduced mass the stretch of a bond to one of its atoms is too low, by up to about half where that atom is much the lighter.", "search": "The learned potential PET-MAD relaxed 32 starts, which were made by docking it at random sites. Another learned potential relaxed 48 more starts. DFT relaxed 3 of the proposed structures.", "known_errors": ["Against 9 binding energies of H, O and small molecules on Ru, Rh and Ir, derived from measurements, the mean absolute error was 0.33 eV (29% of the mean size) in rev-vdW-DF2, 0.49 (43%) in r²SCAN+rVV10, 0.33 (29%) in optB88-vdW and 0.29 (25%) in RPBE. In rev-vdW-DF2, all of them were too strong. RPBE's error is mostly that of NH₃ and two alkanes, which it binds too weakly or not at all. In rev-vdW-DF2, 7 differences between them of over 0.2 eV (0.61 on average) were 25% off, and 100% had the right sign. So rev-vdW-DF2 missed our pass mark (0.2 eV and 25%, with differences under 50% off and 85% right in sign). Trends between faces are barely tested. No measured case had a halogen, a precursor or a large ligand, or was on Mo or a compound.", "A random 75 early fragments were searched again, about three times as hard and from another seed. In rev-vdW-DF2 that found a state over 0.1 eV lower (3% of a mean formation energy) in 6 of them, by at most 0.8 eV. The larger ones among them had had about 50 to 65 starts on PET-MAD, where later ones have 112."], "formation_energy_eV": {"reaction": "NH3(g) → N* + 1.5 H2(g)", "rev-vdW-DF2": 0.19, "r²SCAN+rVV10": 0.2, "optB88-vdW": 0.2, "RPBE": 0.58, "range": "0.39 eV, 133% of their mean size (0.01 eV without RPBE)", "signs": "agree"}, "in_rev-vdW-DF2": {"bonded": "N to 3 Rh", "bonds_to_the_slab_Å": {"N1–Rh(s)": [1.88, 1.88, 1.91]}, "bader_charge_e": -0.7, "work_function_eV": {"clean": 5.15, "with_it": 5.26}, "d_band_centre_of_the_bonded_atoms_when_clean_eV": -1.69, "largest_move_of_a_slab_atom_Å": 0.16, "wavenumbers_cm-1": "466 508 511", "poses_and_their_eV_above_it_on_the_structures_mesh": [["N to 3 Rh", 0.0], ["N to 3 Rh", 0.37], ["N to 4 Rh", 0.5]], "structure_Å": "N1 0.00 0.00 0.73; Rh(s) -0.83 -1.01 -0.66; Rh(s) -0.47 1.70 0.08; Rh(s) 1.76 -0.12 0.08"}, "run_times": ["a search for a fragment's poses with the learned potential PET-MAD (73 atoms): 35 s on 16 vCPUs (AMD EPYC).", "relaxations with a learned potential, and not DFT (73 atoms): 3 s on one shared H100.", "rev-vdW-DF2 relaxation of a slab, 4 runs (72 to 73 atoms): 34 to 55 s each on 16 vCPUs (AMD EPYC).", "rev-vdW-DF2 single point on a slab, with a search for lower electronic states, 3 runs (72 to 73 atoms): 15 to 287 s each on 16 vCPUs (AMD EPYC).", "r²SCAN+rVV10 single point on a slab, with a search for lower electronic states, 2 runs (72 to 73 atoms): 100 to 139 s each on 16 vCPUs (AMD EPYC).", "optB88-vdW single point on a slab, with a search for lower electronic states, 2 runs (72 to 73 atoms): 33 to 35 s each on 16 vCPUs (AMD EPYC).", "RPBE single point on a slab, with a search for lower electronic states, 2 runs (72 to 73 atoms): 32 to 38 s each on 16 vCPUs (AMD EPYC).", "rev-vdW-DF2 force constants of an adsorbate by finite differences in the DFT code (73 atoms): 63 s on 16 vCPUs (AMD EPYC)."]}